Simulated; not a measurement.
{"formula": "Rb2InRhO4", "space_group": "P-3m1", "property": "relaxed structure and formation energy", "method": {"name": "r²SCAN", "program": "dft", "known_error": "On oxides and halides in our tests, it missed measured formation enthalpies by 0.07 eV per atom and volumes by 1% on average. Its competing phases and elements may have used any of our builds. Put on one zero, their energies agreed within 0.13 meV per atom in nine of ten, but about one magnetic run in fifty ended in another state."}, "notes": ["A learned potential took the relaxation's first steps, and DFT finished it. No distortion of lower symmetry was looked for, except any that an order of spins or orbitals brings, so the crystal may be unstable against one.", "The hull is built from a list of measured and predicted phases of these elements, in the same method. Most of those were relaxed by a learned potential and then loosely by DFT, which in a few left the potential's cell as it was.", "In our tests the cohesive energies of 22 transition metals missed by 0.4 eV per atom on average, and a compound carries its elements' errors in proportion.", "A label such as O1 counts that element's sites, in the structure's order.", "The formation energy is relative to bcc Rb, tetragonal In, fcc Rh and O₂ molecules.", "Our list of phases has no other structure of this formula, so none was compared.", "The gap of an oxide of Zn, Cd, In or tetravalent Sn in r²SCAN is often half the real one."], "values": {"formation_energy_eV_per_atom": -1.458, "energy_above_hull_meV_per_atom": 8, "cohesive_energy_eV_per_atom": 4.04, "band_gap_eV": 1.62, "gap_is_direct": false, "least_direct_gap_eV": 1.95, "density_g_per_cm3": 6.51, "volume_Å3_per_atom": 14.43, "magnetic_order": "none", "dimensions_of_bonding": 3, "is_polar": false, "nearest_neighbours_Å": {"Rh–O": 2.11, "In–O": 2.21, "Rb–O": 2.77}, "neighbours": {"Rb": "6 O (3 at 2.77 and 3 at 2.82 Å) [distorted RbO₆ trigonal prism]", "In": "6 O at 2.21 Å [InO₆ octahedron, angles 84 to 96°]", "Rh": "6 O at 2.11 Å [RhO₆ octahedron, angles 78 to 102°]", "O1": "3 Rh at 2.11 Å and 3 Rb at 2.77 Å", "O2": "3 In at 2.21 Å and 3 Rb at 2.82 Å"}, "shortest_distances_of_other_pairs_Å": {"Rb–Rb": 3.29, "In–In": 3.29, "Rh–Rh": 3.29, "Rb–Rh": 3.5, "Rb–In": 3.74}, "lowest_mixture_of_other_formulas": [{"formula": "RbInO2", "space_group": "R-3m", "share_of_atoms": 0.5, "formation_energy_eV_per_atom": -1.737, "structure_is_by_analogy": true}, {"formula": "Rb2Rh3O6", "space_group": "C2/m", "share_of_atoms": 0.275, "formation_energy_eV_per_atom": -1.195, "structure_is_from": "Alexandria"}, {"formula": "Rb3Rh2O4", "space_group": "Cmcm", "share_of_atoms": 0.225, "formation_energy_eV_per_atom": -1.19, "structure_is_by_analogy": true}], "energy_above_that_mixture_meV_per_atom": 8}, "structure": {"cell": {"a": 3.288, "c": 12.327}, "sites": [["Rb", "2d", "1/3", "2/3", 0.2616], ["In", "1a", 0, 0, 0], ["Rh", "1b", 0, 0, 0.5], ["O", "2d", "1/3", "2/3", 0.5744], ["O", "2d", "1/3", "2/3", 0.9074]], "relaxed_in": "r²SCAN", "before_relaxation": {"source": "a calculated one from the Open Quantum Materials Database", "space_group": "P-3m1", "cell": {"a": 3.309, "c": 12.283}, "sites": [["Rb", "2d", "1/3", "2/3", 0.2617], ["In", "1a", 0, 0, 0], ["Rh", "1b", 0, 0, 0.5], ["O", "2d", "1/3", "2/3", 0.5748], ["O", "2d", "1/3", "2/3", 0.906]]}}, "notes_on_the_results": {"notes": ["Through its 6 O, In shares edges with 6 In. Through its 6 O, Rh shares edges with 6 Rh. That count leaves out Rb.", "No moments survive from a start with parallel spins.", "The band gap is indirect, from a point near k = (0.08, 0, 0.5) to L. The least direct gap lies at Γ. Here k is in the reciprocal axes of the conventional cell."]}, "run_times": {"relaxation_and_ground_state": ["The learned potential PET-MAD, first guess at the structure, which DFT may not use (8 atoms): 10 s on 4 vCPUs (Intel Xeon).", "r²SCAN single point, 2 runs (8 atoms): 7 s (363 k-points) and 8 s (98 k-points, spin-polarised) on 4 vCPUs (Intel Xeon).", "r²SCAN relaxation (8 atoms, 98 k-points, 5 steps): 8 s on 4 vCPUs (Intel Xeon).", "r²SCAN single point with band energies, 2 runs (8 atoms, 98 k-points): 11 s (bands at 97 k-points) and 15 s (bands at 41 k-points) on 4 vCPUs (Intel Xeon).", "Together these used 3.9 vCPU-minutes."]}}